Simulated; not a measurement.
{"formula": "LiGdCu2F8", "space_group": "I222", "property": "magnetic ground state among collinear orders", "method": {"name": "r²SCAN", "program": "dft", "known_error": "On compounds whose moments are Gd's in our tests, it told rightly whether a magnet has a net moment or is an antiferromagnet in 74 of 88, and gave a net moment to 14 of the 68 antiferromagnets. Its competing phases and elements may have used any of our builds. Put on one zero, their energies agreed within 0.13 meV per atom in nine of ten, but about one magnetic run in fifty ended in another state."}, "notes": ["The moments are spins alone, and a site's is that within a sphere whose radius is about 0.4 of its atom's shortest bond.", "A label such as F1 counts that element's sites, in the structure's order."], "caution": "Some of these results are doubtful; see the notes after them.", "values": {"magnetic_order": "ferrimagnetic", "kind_of_order_is_decided_in_this_method": true, "net_moment_μB_per_formula_unit": 5.0, "magnetisation_T": 0.41, "site_moments_μB": {"Gd": 6.86, "Cu": -0.78, "F1": -0.06, "F2": -0.06}, "list_of_orders_from_another_structure_or_filling": [{"order": "the ground state's order (spins opposed in none of the Cu–Cu pairs at 3.74 Å, none at 5.13 Å and all of the Cu–Gd pairs at 3.68 Å)", "energy_meV_per_magnetic_atom": -2.7}, {"order": "spins opposed in half of the Cu–Cu pairs at 3.74 Å, half at 5.13 Å and 3/4 of the Cu–Gd pairs at 3.68 Å", "energy_meV_per_magnetic_atom": -2.5}, {"order": "spins opposed in none of the Cu–Cu pairs at 3.74 Å, all at 5.13 Å and half of the Cu–Gd pairs at 3.68 Å", "energy_meV_per_magnetic_atom": -2.4}, {"order": "spins opposed in all of the Cu–Cu pairs at 3.74 Å, none at 5.13 Å and half of the Cu–Gd pairs at 3.68 Å", "energy_meV_per_magnetic_atom": -2.2}, {"order": "parallel spins", "energy_meV_per_magnetic_atom": 0}]}, "structure": {"cell": {"a": 4.933, "b": 5.498, "c": 10.481}, "sites": [["Li", "2a", 0, 0, 0], ["Gd", "2c", 0, 0, 0.5], ["Cu", "4j", 0, 0.5, 0.2808], ["F", "8k", 0.2132, 0.3341, 0.5933], ["F", "8k", 0.2209, 0.3494, 0.8448]], "relaxed_in": "r²SCAN", "starting_structure": "a calculated one, made by putting other elements into a structure from the Materials Project or the Crystallography Open Database and relaxing it with the learned potential PET-OMat"}, "ground_state": {"method": "r²SCAN", "program": "dft", "energy_above_hull_meV_per_atom": 19}, "notes_on_the_results": {"notes": ["By their coarse meshes of k-points, the list's energies can be several meV off.", "The runs in the list of orders had another structure, spin state or filling of the orbitals than the ground state, so their energies don't measure the coupling of its spins.", "The crystal's relaxation began in space group I422 with 12 atoms in the primitive cell, and didn't keep that symmetry.", "Spins are opposed in all of the Cu–Gd pairs at 3.58 Å and in none of the Cu–Cu pairs at 3.75 Å.", "This is the lowest state found from nine collinear starts. The list's distances and energies, per Gd or Cu atom, are from rougher runs with fewer k-points, on the structure to which parallel spins first relaxed. With the two compared states relaxed and with the full k-points, this state lies 1.6 meV per Gd or Cu atom below parallel spins. The list leaves out further states, from −1.8 up.", "Parallel spins gain 63 meV per Gd or Cu atom by a distortion that changes the crystal's symmetry, to which an opposed order led, and the comparison allows for that.", "Without a U, the gap in r²SCAN of a compound with moments on an open d shell can be several times too narrow."]}}